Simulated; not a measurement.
{"formula": "Sr2ZnSnS5", "space_group": "Cmc2_1", "property": "piezoelectric response", "method": {"name": "r²SCAN, from the Berry phases and stresses of strained cells, the Born charges and the vibrations at Γ, at 0 K", "program": "dft", "known_error": "In our tests of r²SCAN on three crystals like wurtzite, d₃₃ was 2 to 20% from the measured one, and a soft crystal's coefficients, or those whose electrons' and atoms' parts largely cancel, can be much further off."}, "notes": ["The coefficients are the independent ones of one domain, in Voigt's notation, with x along a and y in the plane of a and b. e is for a held strain, and d for a free crystal. Both change sign in the inverted crystal.", "The values leave out spin–orbit coupling."], "structure": {"cell": {"a": 3.918, "b": 17.262, "c": 12.41}, "sites": [["Sr", "4a", 0, 0.1022, 0], ["Sr", "4a", 0, 0.1266, 0.3679], ["Zn", "4a", 0, 0.4403, 0.2404], ["Sn", "4a", 0, 0.215, 0.6543], ["S", "4a", 0, 0.0655, 0.6369], ["S", "4a", 0, 0.278, 0.0125], ["S", "4a", 0, 0.3017, 0.2956], ["S", "4a", 0, 0.3582, 0.6772], ["S", "4a", 0, 0.4983, 0.9002]], "relaxed_in": "r²SCAN", "starting_structure": "a calculated one from the Alexandria database"}, "values": {"largest_longitudinal_e_C_per_m2": 0.72, "largest_longitudinal_d_pC_per_N": 18.8, "largest_shear_d_pC_per_N": 18.6, "size_of_hydrostatic_d_pC_per_N": 12.7, "largest_longitudinal_g_mV_m_per_N": 100, "largest_thickness_coupling_k2_percent": 5.5, "largest_shear_thickness_coupling_k2_percent": 2.9, "largest_clamped_film_e31f_C_per_m2": 0.42, "largest_harvesting_figure_GPa": 1.2, "e_C_per_m2": {"e15": 0.19, "e24": -0.08, "e31": 0.19, "e32": 0.42, "e33": 0.72}, "d_pC_per_N": {"d15": 6.0, "d24": -3.2, "d31": -1.6, "d32": -4.5, "d33": 18.8}, "elastic_constants_GPa": {"C11": 113, "C12": 28.9, "C13": 26.6, "C22": 76.0, "C23": 43.0, "C33": 51.0, "C44": 26.0, "C55": 31.9, "C66": 26.9}}, "ground_state": {"method": "r²SCAN", "program": "dft", "energy_above_hull_meV_per_atom": 44, "magnetic_order": "none"}, "notes_on_the_results": {"notes": ["The longitudinal e is largest in size along c, at +0.72 C/m². Of that, −0.02 comes from the electrons with the atoms held, and +0.74 from the atoms' shifts, to which the vibration at 40 cm⁻¹ (48% Sr, 25% S and 19% Sn, by kinetic energy) gives +0.55.", "A plate's most nearly longitudinal thickness vibration has a coupling k² of up to 5.5%, with the plate's normal along c. Along it, the static permittivity with the cell held is 19.9, and the stiffness against stretching is 51 GPa. A shear thickness vibration's k² is up to 2.9%, with the normal along (x, y, z) = (0.00, 0.48, 0.88). Its motion is along (x, y, z) = (0.00, 0.76, −0.65), with an e of 0.24 C/m² in size and a stiffness at zero field of 12.1 GPa. The static permittivity along that normal is 18.4.", "In a film that its substrate holds in the plane, the transverse coefficient e₃₁,f, which is the charge on its faces for a stretch in the plane, is up to 0.42 C/m² in size, with the film's normal along (x, y, z) = (0.00, 0.76, 0.65). With that normal, e₃₁,f is +0.42 C/m² for a stretch along (x, y, z) = (0.00, −0.65, 0.76), against +0.02 for one across that. Of the +0.42, +0.09 comes from the electrons with the atoms held, and +0.33 from the atoms' shifts, to which the vibration at 40 cm⁻¹ (48% Sr, 25% S and 19% Sn, by kinetic energy) gives +0.25. The harvesting figure e₃₁,f²/ε is up to 1.2 GPa, with the normal along (x, y, z) = (0.00, 0.77, 0.64), where the film's relative permittivity is 16.3.", "In size, the largest longitudinal d is 18.8 pC/N, along c. The largest voltage coefficient g of a plate with electrodes on its faces, which is d over the free crystal's permittivity, both along its normal, is 100 mV m/N, along c. The largest shear coefficient of any cut is 18.6 pC/N in size, with the field along (x, y, z) = (0.00, 0.56, 0.83), and the shear in a plane that contains the field. The hydrostatic coefficient, which is the polarisation that an equal pressure on all sides gives, is 12.7 pC/N in size. For a field along the polar axis, in whichever sense gives the larger result, the least of the three principal strain coefficients is −4.5 pC/N.", "The remaining notes are on the crystal's structure and ground state.", "At its size, the gap in r²SCAN is typically 20 to 40% too narrow, by our tests, and can be under half the real one."]}, "run_times": {"this_property": ["r²SCAN DFPT Γ-point phonons, permittivity and Born charges with their ground state (18 atoms, 81 k-points, further k-points of its own for the field's response): 5.8 min on 16 vCPUs (Intel Xeon).", "r²SCAN single point with Berry-phase polarisation, 7 runs (18 atoms, 576 k-points): 28 to 99 s each on 16 vCPUs, summing to 6.4 min.", "Together these used 3.3 vCPU-hours."]}}